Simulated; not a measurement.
{"defect": "interstitial O", "place": "2.0 Å into the amorphous SiO₂ from interface 2, the first interface of SiO₂ with HfO₂", "stack": "HfO₂/SiO₂ on Si(001)", "series": ["interstitial O in a stack of HfO₂/SiO₂ on Si(001), by its depth at interface 2, the first interface of SiO₂ with HfO₂"], "model": "The clean cell has 289 atoms and is 10.9 × 10.9 Å in the plane. It repeats 16 Å of Si, 6 Å of amorphous SiO₂, 10 Å of amorphous HfO₂ and 6 Å of amorphous SiO₂, with no vacuum. The cell is a periodic stack of 16 Å of Si(001), at its own r²SCAN lattice in the plane, and 10 Å of amorphous HfO₂, of about 9.5 g/cm³, with 6 Å of amorphous SiO₂ between them on each side. The channel's two faces have 24 Si–O and 4 Si–H bonds, and 2 Si–Si between their own atoms. The film has just enough oxygen to close every shell. The learned potentials NEP89 and PET-MAD melted the film and cooled it over about 160 ps, with restraints that kept the faces' chosen bonds, the layers and a small dipole, and kept it from crystallising. It was chosen from several such quenches for a clean gap and a weak field in the channel, in r²SCAN. r²SCAN made and undid 24 defects in it, to let it settle, and relaxed its atoms and its period. A real interface has many local structures, and this is only one model.", "method": "Plane-wave PAW DFT in our DFT code, with waves that fade out about a cutoff of 510 eV and end at 561, the one k-point (¼, ¼, ¼) and 0.01 eV of Gaussian smearing. The meta-GGA r²SCAN and the screened hybrid HSE06 each relaxed all the atoms, at a fixed lattice. The learned potential PET-MAD, which knows no charge, relaxed 103 starts near this site and proposed 26 forms. Rough neutral single points, and then the relaxed states' orbitals, suggested which charges could be stable with the Fermi level between about -1.6 and 2.7 eV on HSE06's scale below. No charge past ±4 was tried, nor past ±2 in a cell that differs from the clean one only by an O atom or an added H. r²SCAN relaxed the likeliest forms, and some that were built by rule, with the charge 0, −1 or −2. In each charge that it held, it also relaxed any new form among the lowest two that another learned potential found from those forms and 32 or more distortions. That search had two rounds, whose starts and forms are counted together, repeats included. The second had more and other distortions, and handed up to twice as many forms to r²SCAN. HSE06 relaxed the lowest of them and further starts, with the charge −1 or −2. Each charge's lowest state was then solved again, in every functional, with a free spin and a search for lower electronic states. A charge counts only if it stays at the defect. Its periodic images are removed by this study's own solution of Komsa and Pasquarello's model, with a Gaussian charge and a fitted dipole between layers of calculated permittivity, lined up at the far atoms. As a check, HSE06 relaxed each state again in a cell of twice the area, without that search. A layer's band edges are calculated apart, in the same functional on a k-mesh, and lined up by the potential at its inner atoms. They are the bulk material's, and lack a thin layer's confinement, though a monolayer's are those of the lone sheet. A crystal's have r²SCAN's shift from spin–orbit coupling, which nothing else has, and a glass's lie in the tails of its bands. No energy has vibrations or temperature.", "known_errors": "Against 10 measured levels of dangling bonds at Si and SiC under SiO₂, HSE06 was 0.58 eV off on average (28% of the gap). That failed our check, as it did no better between like cases than predicting no change. On Si its +1/0 levels were on average 0.31 eV too low (28%), and its 0/−1 levels 0.13 eV too high (12%). On SiC those of a C adatom over a second-layer C, which may not be the measured centre, were 2.01 eV too high (62%). Against 46 measured levels of main-group defects in bulk crystals, placed in the middle of such stacks' channels, HSE06 gave a value for 43, and was 0.13 eV off on average (7% of the gap). That missed our marks, but beat predicting no change between like cases. Against 24 measured levels of transition metals placed likewise, HSE06 was 0.18 eV off on average (13% of the gap). That passed our check. Against 9 measured levels in insulators, which are less surely assigned, HSE06 gave a value for 7, and was 0.54 eV off on average (8% of the insulator's calculated gap), mostly too low. That missed our marks, but beat predicting no change between like cases. Against 36 measured valence offsets at insulators, HSE06 was 0.73 eV off on average (36% of their size), mostly too low. That missed our marks, but beat predicting no change between like cases. HSE06's isotropic hyperfine couplings were a median of 22% from 9 measured ones. That missed our marks, but beat predicting no change between like cases. This stack's HSE06 barrier for holes from Si into amorphous SiO₂, as a mean over its interfaces, is 0.61 eV (14%) under the median of 4 laboratories' measurements. This stack's HSE06 barrier for holes from amorphous HfO₂ into amorphous SiO₂, as a mean over its interfaces, is 0.54 eV (53%) under the median of 2 laboratories' measurements. This stack's HSE06 barrier for electrons from the valence edge of Si into amorphous SiO₂, as a mean over its interfaces, is 0.63 eV (15%) under the median of 2 laboratories' measurements. A 4×4 k-mesh moved r²SCAN's formation energies of seven defects by up to 0.03 eV (about 1%) in a stack on Si that is 12 Å wide, and a Si vacancy's by 0.18 eV (about 5%) in one of 11 Å. The search for forms had one round unless the method says two, and it can miss a lower one, above all in a glass. After one round, a harder search put some charge over 0.1 eV lower in r²SCAN in 18 of 70 random defects, by 0.55 eV on average (19% of those formation energies) and up to 1.3. After two, a third round did so in 8 of 50 others, by 0.47 eV on average (23% of those formation energies) and up to 1.0. A state with fewer than two unpaired electrons had our DFT code's light search for lower electronic states, and its standard one lowered none of 180 such states. In 139 defects, VASP's r²SCAN levels on the same structures differed by 0.02 eV on average (0.8% of the first layer's HSE06 gap).", "notes": ["None of the other charges that were tried gave HSE06 a deep level in that range. This cell can't show a shallow level.", "The defect may have further levels in its own layer's wider gap, since a charge whose orbital lies in the bands of Si can't be kept on it here."], "conventions": "Edges, levels and orbitals count from each functional's own valence edge of Si, where that layer comes nearest to the defect. A formation energy has the Fermi level there, and exchanges atoms with O₂ molecules. Atoms keep their numbers in the clean stack. The near atoms' places count from the defect's centre, with z across the layers. Each is at its periodic image nearest that, so a bond may cross the cell's edge. An IAO charge is an atom's charge in our DFT code's intrinsic atomic orbitals.", "band_edges_eV": {"HSE06": {"Si": {"valence": 0.0, "conduction": 1.13}, "amorphous SiO₂": {"valence": -3.65, "conduction": 3.83}, "amorphous HfO₂": {"valence": -3.2, "conduction": 2.36}}, "HISS": {"Si": {"valence": 0.0, "conduction": 1.41}, "amorphous SiO₂": {"valence": -4.15, "conduction": 4.39}, "amorphous HfO₂": {"valence": -3.63, "conduction": 2.73}}, "TASK": {"Si": {"valence": 0.0, "conduction": 1.0}, "amorphous SiO₂": {"valence": -3.41, "conduction": 5.09}, "amorphous HfO₂": {"valence": -2.93, "conduction": 2.39}}, "r²SCAN": {"Si": {"valence": 0.0, "conduction": 0.76}, "amorphous SiO₂": {"valence": -3.05, "conduction": 3.31}, "amorphous HfO₂": {"valence": -2.68, "conduction": 1.77}}, "G₀W₀ from HSE06, in the bulk crystal, on HSE06's scale, with no like correction to the defect's levels": {"known_error": "G₀W₀'s edges aren't shown to be better than the hybrids'. It has no vertex terms or vibrations, its gap of Si is 1.41 eV, or 26% over the 1.12 measured at room temperature, and a start from r²SCAN made seven crystals' gaps 6 to 15% narrower.", "Si": {"valence": -0.55, "conduction": 0.86}}}, "lowest held charges as the Fermi level rises through the gap of Si": {"HSE06": ["−2"], "HISS": ["−2"], "TASK": ["−2"], "r²SCAN": ["−2"]}, "charge_states": [{"charge": "−2", "formation_energy_eV": {"HSE06": -1.97, "HISS": -1.69, "r²SCAN": -2.7}, "in_HSE06": {"net_spin_moment_mu_B": 0, "atoms": [{"atom": "O290", "bonds_angstrom": {"Si135": 1.636, "Hf140": 2.036}, "bond_angles_degrees": [98.1], "iao_charge": -0.89}, {"atom": "Si135", "bonds_angstrom": {"O264": 1.594, "O143": 1.631, "O290": 1.636, "O173": 1.637}, "bond_angles_degrees": [93.3, 107.1, 108.3, 112.5, 112.8, 121.9], "iao_charge": 1.77, "iao_charge_in_the_clean_stack": 1.75}, {"atom": "O200", "bonds_angstrom": {"Hf176": 1.968, "Hf255": 2.103, "Hf208": 2.11}, "bond_angles_degrees": [103.7, 105.7, 112.7], "iao_charge": -0.71, "iao_charge_in_the_clean_stack": -0.85}], "new_bonds_angstrom": {"Si135–O290": 1.64, "Hf140–O290": 2.04}, "broken_bonds_angstrom": {"Si135–O200": 3.24}, "largest_move_of_a_host_atom_angstrom": {"within 5 Å": 1.22, "beyond": 0.26}, "included_correction_for_periodic_images_eV": -0.43, "near_atoms_angstrom": {"O290": [0.0, 0.0, 0.0], "Si135": [-0.93, -0.55, 1.23], "Hf140": [1.53, 0.76, 1.11], "O173": [0.06, 0.08, 2.38], "O143": [-1.0, -2.18, 1.29], "O264": [-2.39, 0.03, 1.5], "O139": [2.09, -1.44, 1.51], "O201": [2.37, 2.14, -0.08], "O169": [1.8, -2.57, -0.75], "O214": [-2.26, 2.25, -1.38], "O286": [0.99, 2.34, 2.55], "Si282": [2.12, -2.9, 0.82], "O241": [-1.32, 3.46, 0.84], "O103": [-1.77, 0.59, -3.37], "O252": [3.47, 0.5, 1.9], "Si160": [1.1, -3.41, -1.92], "Si275": [-2.95, 1.32, -2.49], "Hf208": [0.2, 1.08, 4.2], "O200": [-0.8, -0.75, 4.46], "Hf255": [0.73, -2.09, 4.99], "Hf176": [-2.03, -0.73, 6.0]}}, "change of HSE06's formation energy in a cell of twice the area, eV": 0.12, "higher_forms_without_the_electronic_search": {"r²SCAN": [{"eV_higher": 0.98, "net_spin_moment_mu_B": 0, "new_bonds_angstrom": {"Hf140–O290": 1.78}, "broken_bonds_angstrom": {"Hf140–O286": 3.21}}, {"eV_higher": 1.03, "net_spin_moment_mu_B": 0, "new_bonds_angstrom": {"Si135–O290": 1.63, "Hf140–O290": 2.1, "Hf208–O290": 2.21}, "broken_bonds_angstrom": {"Si135–O173": 4.01, "Hf140–O286": 3.21, "O173–Hf208": 5.21}}, {"eV_higher": 1.73, "net_spin_moment_mu_B": 0, "new_bonds_angstrom": {"Hf140–O241": 2.22, "Hf140–O290": 1.78, "O165–Hf274": 2.38}, "broken_bonds_angstrom": {"Hf136–O165": 2.89, "O139–Hf140": 3.8, "Hf140–O252": 3.67, "O158–Hf230": 3.16}}]}}], "to_add_to_HSE06's_formation_energies_eV": {"with O from amorphous SiO₂ that is in equilibrium with the element Si": 4.29}, "charges_tried_and_not_held": {"HSE06": {"−1": "a hole lay in the stack's own filled states, wholly or in part"}, "r²SCAN": {"−1": "a hole lay in the stack's own filled states, wholly or in part"}}, "agreement_of_the_functionals": {"formation_energies_of_one_sign": "1 of 1"}, "run_times": ["r²SCAN relaxation in our DFT code, 13 runs (289 to 290 atoms): 156 to 1,118 s each on 16 vCPUs (AMD EPYC, AMD EPYC 9755, Intel Xeon, Intel Xeon 6975P-C).", "search of the defect's forms with the learned potential PET-MAD, 2 runs (290 atoms): 521 to 890 s each on 16 vCPUs (Intel Xeon).", "r²SCAN single point with a search for lower states in our DFT code, 4 runs (289 to 290 atoms): 184 to 561 s each on 32 vCPUs (AMD EPYC, Intel Xeon).", "r²SCAN rough single points on the proposed forms in our DFT code, 7 runs (290 atoms): 170 to 220 s each on 16 vCPUs (AMD EPYC, Intel Xeon).", "relaxations with a learned potential, and not DFT, 3 runs (290 atoms): 8 to 16 s each on one shared H100.", "HSE06 relaxation in our DFT code, 2 runs (289 to 290 atoms): 481 to 3,806 s each on 32 vCPUs (AMD EPYC).", "HSE06 single point with a search for lower states in our DFT code, 2 runs (289 to 290 atoms): 74 s each on one H100.", "HSE06 relaxation in our DFT code, 2 runs (290 to 579 atoms): 28 to 84 s each on one H100.", "HISS single point with a search for lower states in our DFT code (290 atoms): 100 s on one H100.", "HISS single point with a search for lower states in our DFT code (289 atoms): 100 s on one H200.", "TASK single point with a search for lower states in our DFT code (290 atoms): 20 s on one H100.", "TASK single point with a search for lower states in our DFT code (289 atoms): 215 s on 32 vCPUs (AMD EPYC).", "r²SCAN relaxation in our DFT code (289 atoms): 24 s on one H100.", "HSE06 relaxation in our DFT code (578 atoms): 81 s on one H200."]}